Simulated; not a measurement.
{"reaction": "SbH2(NiPr2) → SbH + HNiPr2", "what": "Reductive elimination of H–NiPr2 from (diisopropylamido)dihydridoantimony, in the gas", "ligands": {"NiPr2": "diisopropylamido"}, "about": "Each species is calculated as one uncharged molecule in vacuum, in its lowest form found, whatever its form in a real solid, liquid or vapour. Molecules are chosen to fill series, and some have never been made.", "series": ["Reductive elimination of H–NiPr2 from MH2(NiPr2), in the gas", "Reductive elimination of H–X from SbH2X, in the gas"], "method": {"program": "The DFT code, in Gaussian basis sets, with all electrons and scalar relativity (X2C).", "structures": "Shapes, conformers and spins were searched with the learned potential OrbMol-v2. The lowest few of each spin were then relaxed in PBE0-D3(BJ), which also gave the harmonic vibrations. That used x2c-TZVPPall on C and H, and the energies' basis on other atoms.", "energies": "Single points on those structures, each with a search for lower electronic states, in x2c-TZVPPall (quadruple zeta from K on) with added diffuse functions, and with no counterpoise correction. Open shells are unrestricted, and so is a singlet where that lowers it. Each species has the spin that is lowest in ωB97M-V, which is the main method. ωB97M(2) is a double hybrid.", "CCSD(T)": "On restricted Hartree–Fock orbitals, in x2c-TZVPPall, plus MP2's change on going to x2c-QZVPPall with added diffuse functions. Hf to Hg instead have cc-pwCVTZ-PP and cc-pwCVQZ-PP, with core potentials. The valence is correlated, with any shells just under it, and the rest is frozen. It isn't extrapolated to a complete basis.", "thermal_terms": "An ideal gas at 1 bar, of rigid rotors with PBE0-D3(BJ)'s unscaled harmonic vibrations. The entropy of modes under about 100 cm⁻¹ is damped by Grimme's formula. Only one conformer counts, so entropies and free energies of floppy molecules are rough. All the methods share these terms, and the spin–orbit shift.", "charges_and_bond_orders": "Intrinsic charges and spin populations come from the DFT code's own form of intrinsic atomic orbitals, and bond orders are Wiberg–Mayer indices in similar orbitals.", "spin_orbit_coupling": "Its shift is that of self-consistent two-component PBE0, in a triple-zeta basis with spin–orbit core potentials on heavy atoms. A light degenerate radical has its first-order lowering instead, and a free F, Cl or Br atom has its hydride's shift plus that lowering (an atom's from the DFT code's built-in PBE atom)."}, "check_against_measurements": "This reaction counts as unchecked, as the check had too few cases like it. On 16 measured enthalpies of reductive elimination (of H2, CH4, SiH4 or a halogen, mostly from groups 13 and 14), ωB97M-V is off by a mean of 11 kJ/mol (3.7%), and passes the marks that were set beforehand.", "check_of_the_search": "Of 139 random reactions that were searched again, with 2.5 times the effort and other random starts, 0 of 263 species and 2 of 32 saddles came out over 4 kJ/mol lower. The largest fall in a barrier was 41 kJ/mol (13%). The reaction enthalpies moved by a mean of 0.1 kJ/mol (0.04%). That leaves out 1 whose repeat hadn't ended.", "products_less_reactants": {"enthalpy_at_298_K_kJ_per_mol": {"ωB97M-V": 61.3, "PBE0-D3(BJ)": 63.2, "r²SCAN-D4": 57.9, "ωB97M(2)": 68.3, "CCSD(T)": 62.3}, "agreement": "The 5 values agree on its sign. They span 10 kJ/mol, or 17% of ωB97M-V's.", "its_parts_kJ_per_mol": {"ωB97M-V electronic energy": 58.0, "spin–orbit shift": -4.3, "PBE0-D3(BJ) zero-point energy": 4.5, "heating to 298 K": 3.1}, "PBE0-D3(BJ)_entropy_at_298_K_J_per_mol_K": 152, "ωB97M-V_Gibbs_energy_at_1_bar_kJ_per_mol": {"298 K": 16, "500 K": -15, "700 K": -46}, "D3(BJ)_dispersion's_part_of_PBE0's_value_kJ_per_mol": 19.0}, "barrier": {"path": "One step, in the reactant's spin, in which a hydrogen moves from the centre to the ligand, which leaves. No other mechanism was searched, and one may be faster. No saddle in the product's spin was searched, nor the crossing to it, so the real rate may be higher or lower by powers of ten.", "search": "It's the lowest found in 32 tries with the learned potential OrbMol-v2, refined in PBE0-D3(BJ). Only the potential's own saddle, which lies close by, was followed downhill to both sides.", "check_against_measurements": "This reaction counts as unchecked, as the check had too few cases like it. A check on 9 measured activation energies (of β-hydride elimination from alkyls of B, Al and Ga, and of the decay of SiH4, Si2H6 and GeH4) missed its marks, as only 5 gave a saddle in PBE0. With ωB97M-V added for such saddles, 9 of the same cases give one, and ωB97M-V is off by a mean of 10 kJ/mol (6.3%), and most on Si2H6, whose saddle lies under its products. Its changes between like molecules are 83% off, and too few are clear for a verdict.", "notes": ["The saddle is a singlet, and leads to products of that spin or to their complex. Reaching the triplet product needs a change of spin, and a saddle in that spin may lie lower."], "from_the_separate_reactants_to_the_saddle_without_tunnelling": {"enthalpy_at_298_K_kJ_per_mol": {"ωB97M-V": 166.6, "PBE0-D3(BJ)": 153.4, "r²SCAN-D4": 146.3, "ωB97M(2)": 161.1, "CCSD(T)": 155.1}, "agreement": "The 5 values agree on its sign. They span 20 kJ/mol, or 12% of ωB97M-V's.", "its_parts_kJ_per_mol": {"ωB97M-V electronic energy": 172.6, "spin–orbit shift": -1.0, "PBE0-D3(BJ) zero-point energy": -4.4, "heating to 298 K": -0.6}, "PBE0-D3(BJ)_entropy_at_298_K_J_per_mol_K": -4, "ωB97M-V_Gibbs_energy_at_1_bar_kJ_per_mol": {"298 K": 168, "500 K": 168, "700 K": 169}, "D3(BJ)_dispersion's_part_of_PBE0's_value_kJ_per_mol": -0.7}, "saddle_in_PBE0-D3(BJ)": {"imaginary_wavenumber_cm⁻¹": 1438, "breaking": [{"bond": "Sb–H", "length_Å": 1.8, "order": 0.69}, {"bond": "Sb–N", "length_Å": 2.2, "order": 0.86}], "forming": [{"bond": "N–H", "length_Å": 1.509, "order": 0.27}], "moving_hydrogen's_intrinsic_charge_e": 0.11, "centre's_intrinsic_charge_e": 0.18, "atoms_Å": "Sb 0.000 0.000 0.000; H 0.374 -0.057 -1.760; H -0.241 -1.692 -0.113; C 3.037 -1.612 0.282; C 2.729 -1.214 -1.153; C 2.219 -2.401 -1.954; N 1.799 -0.093 -1.263; C 2.330 1.249 -1.451; C 3.033 1.390 -2.795; C 3.210 1.736 -0.307; H 3.765 -2.426 0.303; H 3.439 -0.779 0.857; H 2.132 -1.965 0.785; H 3.664 -0.879 -1.616; H 2.933 -3.226 -1.918; H 2.058 -2.122 -2.996; H 1.271 -2.760 -1.548; H 1.445 1.900 -1.486; H 3.950 0.799 -2.837; H 2.379 1.065 -3.605; H 3.309 2.432 -2.969; H 2.704 1.621 0.654; H 3.455 2.792 -0.435; H 4.150 1.181 -0.269"}}, "rates": {"method": "Transition-state theory for this one path, with no tunnelling or recrossing. It's capped where the step or its reverse would outrun the collisions of hard spheres 5 Å across. No saddle in the product's spin was searched, nor the crossing to it, so the real rate may be higher or lower by powers of ten. It's the forward rate alone, in the high-pressure limit, so a small molecule at a reactor's pressure can be far slower, and a surface far faster. The rates aren't checked against measurements, and an error of 10 kJ/mol changes one 8-fold at 300 °C. The methods share their entropies, whose error can be tenfold too, and isn't in the spread.", "200 °C": {"log10_of_the_rate_per_s": {"ωB97M-V": -5.6, "PBE0-D3(BJ)": -4.1, "r²SCAN-D4": -3.3, "ωB97M(2)": -5.0, "CCSD(T)": -4.3}, "spread_across_methods_in_powers_of_ten": 2.2, "in_ωB97M-V": {"set_by": "the saddle", "ΔH_kJ_per_mol": 166, "log10_of_the_prefactor_of_exp(−ΔH/RT)_per_s": 12.7}}, "300 °C": {"log10_of_the_rate_per_s": {"ωB97M-V": -2.3, "PBE0-D3(BJ)": -1.1, "r²SCAN-D4": -0.4, "ωB97M(2)": -1.8, "CCSD(T)": -1.2}, "spread_across_methods_in_powers_of_ten": 1.9, "in_ωB97M-V": {"set_by": "the saddle", "ΔH_kJ_per_mol": 165, "log10_of_the_prefactor_of_exp(−ΔH/RT)_per_s": 12.8}}, "400 °C": {"log10_of_the_rate_per_s": {"ωB97M-V": 0.0, "PBE0-D3(BJ)": 1.0, "r²SCAN-D4": 1.6, "ωB97M(2)": 0.5, "CCSD(T)": 0.9}, "spread_across_methods_in_powers_of_ten": 1.6, "in_ωB97M-V": {"set_by": "the saddle", "ΔH_kJ_per_mol": 164, "log10_of_the_prefactor_of_exp(−ΔH/RT)_per_s": 12.8}}}, "species": [{"species": "SbH2(NiPr2)", "name": "(diisopropylamido)dihydridoantimony", "formula": "C6H16NSb", "spin": "singlet", "starts_relaxed": {"by the learned potential": 32, "by DFT, until clearly higher": 3}, "in_PBE0-D3(BJ)": {"bonds_to_the_centre": [{"ligand": "H", "count": 1, "distances_Å": {"Sb–H": 1.728}, "bond_order": 0.93, "relaxed_force_constant_N_per_m": 203, "ligand's_intrinsic_charge_e": -0.14}, {"ligand": "H", "count": 1, "distances_Å": {"Sb–H": 1.714}, "bond_order": 0.95, "relaxed_force_constant_N_per_m": 219, "ligand's_intrinsic_charge_e": -0.11}, {"ligand": "NiPr2", "count": 1, "distances_Å": {"Sb–N": 2.025}, "bond_order": 0.88, "relaxed_force_constant_N_per_m": 258, "ligand's_intrinsic_charge_e": -0.32}], "angles_degrees": {"H–Sb–H": [90], "H–Sb–N": [93, 98]}, "centre's_charge_e": {"intrinsic": 0.56, "Bader": 1.21}, "dipole_moment_D": 0.77, "highest_filled_level_eV": -6.01, "orbital_gap_eV": 5.58, "zero_point_energy_kJ_per_mol": 546.6, "entropy_at_298_K_J_per_mol_K": 447, "strongest_harmonic_infrared_bands_[cm⁻¹,km/mol]": [[1227, 101], [1873, 215], [1937, 184], [3121, 93], [3136, 59]], "atoms_Å": "Sb 0.000 0.000 0.000; H 0.102 1.006 1.401; H -0.692 1.295 -0.883; C 3.006 -1.325 0.734; C 2.831 -0.736 -0.664; C 2.503 -1.831 -1.669; N 1.853 0.345 -0.740; C 2.363 1.713 -0.759; C 3.133 2.001 -2.043; C 3.182 2.091 0.471; H 3.812 -2.062 0.752; H 3.232 -0.550 1.466; H 2.092 -1.837 1.052; H 3.793 -0.303 -0.956; H 3.255 -2.623 -1.651; H 2.447 -1.420 -2.677; H 1.537 -2.288 -1.436; H 1.480 2.359 -0.772; H 4.054 1.418 -2.105; H 2.520 1.763 -2.914; H 3.413 3.055 -2.091; H 2.614 1.916 1.386; H 3.458 3.147 0.440; H 4.107 1.511 0.524"}}, {"species": "SbH", "name": "antimony monohydride", "formula": "HSb", "spin": "triplet", "⟨S²⟩_in_ωB97M-V": 2.005, "spins_tried": ["singlet", "triplet"], "starts_relaxed": {"by the learned potential": 18, "by DFT, until clearly higher": 2}, "in_PBE0-D3(BJ)": {"bonds_to_the_centre": [{"ligand": "H", "count": 1, "distances_Å": {"Sb–H": 1.716}, "bond_order": 0.99, "relaxed_force_constant_N_per_m": 221, "ligand's_intrinsic_charge_e": -0.08}], "centre's_charge_e": {"intrinsic": 0.08, "Bader": 0.33}, "centre's_intrinsic_spin_population": 2.05, "dipole_moment_D": 0.19, "highest_filled_level_eV": -6.46, "orbital_gap_eV": 3.59, "zero_point_energy_kJ_per_mol": 11.6, "entropy_at_298_K_J_per_mol_K": 212, "strongest_harmonic_infrared_bands_[cm⁻¹,km/mol]": [[1936, 176]], "atoms_Å": "Sb 0.000 0.000 0.000; H -1.532 -0.690 0.351"}}, {"species": "HNiPr2", "name": "diisopropylamine", "formula": "C6H15N", "smiles": "CC(C)NC(C)C", "spin": "singlet"}], "run_times": ["search over shapes, conformers and spins, with the learned potential OrbMol-v2, 3 runs (2 to 24 atoms): 10 to 222 s each on 4 vCPUs (AMD EPYC).", "PBE0-D3(BJ) relaxations and vibrations, in the DFT code, 2 runs (22 to 24 atoms): 46 to 437 s each on 8 vCPUs (AMD EPYC).", "single points in four functionals, with PBE0's charges and bond orders, in the DFT code, 3 runs (22 to 24 atoms): 59 to 392 s each on 8 vCPUs (AMD EPYC).", "PBE0-D3(BJ) relaxations and vibrations, in the DFT code (2 atoms): 30 s on 4 vCPUs (AMD EPYC).", "single points in four functionals, with PBE0's charges and bond orders, in the DFT code (2 atoms): 19 s on 4 vCPUs (AMD EPYC).", "PBE0 single points without and with spin–orbit coupling, in the DFT code, 3 runs (22 to 24 atoms): 13 to 26 s each on 8 vCPUs (AMD EPYC).", "CCSD(T) in a triple-zeta basis, and MP2 in a quadruple-zeta one, in the DFT code, 2 runs (24 atoms): 458 to 669 s each on 32 vCPUs (AMD EPYC).", "PBE0 single points without and with spin–orbit coupling, in the DFT code (2 atoms): 6 s on 4 vCPUs (AMD EPYC).", "CCSD(T) in a triple-zeta basis, and MP2 in a quadruple-zeta one, in the DFT code (2 atoms): 8 s on 4 vCPUs (AMD EPYC).", "CCSD(T) in a triple-zeta basis, and MP2 in a quadruple-zeta one, in the DFT code (22 atoms): 198 s on 16 vCPUs (AMD EPYC).", "search for the saddle point, with the learned potential OrbMol-v2 (24 atoms): 382 s on 4 vCPUs (AMD EPYC).", "PBE0-D3(BJ) saddle search and vibrations, in the DFT code (24 atoms): 223 s on 8 vCPUs (AMD EPYC)."]}